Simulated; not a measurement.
{"formula": "Ni12Pd2Si7", "space_group": "P-6", "property": "optical response and colour of a metal", "method": {"name": "r²SCAN", "program": "dft", "known_error": "In our tests on 21 metals, its reflectance near 633 nm missed the measured one by 4 percentage points in the median, but by 19 to 28 in copper, TiN and AuAl₂, and in an earlier test by 38 in VN."}, "notes": ["The spectrum is that of independent particles, without local fields or spin–orbit coupling. The free electrons' damping isn't calculated, but taken as 0.1 eV. The transitions between bands are smeared by 0.1 eV, and their lifetimes, which would smooth peaks and dips, are left out.", "A reflectance is a flat surface's at normal incidence, and the colour is that of its mirror reflection in daylight. They and ε are means over polarisations. The film is free-standing and has that mean ε, and the sunlight is AM1.5G. The sphere is far smaller than the wavelength, and a value for a range is a mean over photon energy.", "The lowest plasmon is taken as the first energy at which ε₁ rises through zero with an ε₂ under 2, or under 5 if that zero is sharp. The strongest peak of energy loss can lie far higher. Over 8 eV ε₁ often grazes zero, so the plasmon can be many eV wide, and another zero could have counted. Its energy hasn't been tested against measurement."], "structure": {"cell": {"a": 9.829, "c": 2.826}, "sites": [["Ni", "3j", 0.1153, 0.4076, 0], ["Ni", "3j", 0.4073, 0.2401, 0], ["Ni", "3k", 0.049, 0.7879, 0.5], ["Ni", "3k", 0.5165, 0.0997, 0.5], ["Pd", "1a", 0, 0, 0], ["Pd", "1d", "1/3", "2/3", 0.5], ["Si", "1e", "2/3", "1/3", 0], ["Si", "3j", 0.0873, 0.6239, 0], ["Si", "3k", 0.2447, 0.0423, 0.5]], "relaxed_in": "r²SCAN", "starting_structure": "a calculated one from the Alexandria database"}, "values": {"unscreened_plasma_energy_of_free_electrons_eV": 4.12, "least_unscreened_plasma_energy_over_polarisations_eV": 3.68, "polarisation_of_plasmon_and_onset": "along c", "lowest_plasmon_eV": 19.12, "interband_onset_eV": null, "reflectance_percent": {"450 nm": 50, "550 nm": 53, "633 nm": 54, "650 nm": 54}, "permittivity_at_633_nm": {"ε1": 0.2, "ε2": 20}, "interband_ε2": {"0.5 eV": 46, "0.75 eV": 24, "1 eV": 28, "1.25 eV": 23, "1.5 eV": 21, "2 eV": 20, "3 eV": 9.7, "5 eV": 9.0}, "colour_CIELAB": {"L*": 78, "a*": -1, "b*": 4, "C*": 4}, "sunlight_absorbed_by_an_opaque_piece_percent": 44, "daylight_through_a_10_nm_film_percent": 25, "width_of_hyperbolic_range_eV": 0.0, "absorption_of_a_small_sphere_in_water_um2_per_um3": {"400 to 700 nm": 18, "700 to 1350 nm": 6.1}, "mean_interband_ε2_from_800_to_2500_nm": 26}, "ground_state": {"method": "r²SCAN", "program": "dft", "energy_above_hull_meV_per_atom": 47, "magnetic_order": "none"}, "notes_on_the_results": {"notes": ["The free electrons' plasma energy is 4.12 eV (3.7 across c and 4.9 along c). The plasmon is given for light polarised along c, where the crystal conducts best. That polarisation's ε₁ first rises through zero at 1.13 eV, but with an ε₂ of 9.4 that is too damped to count as a plasmon. The lowest zero that is sharp, or has little loss, is the plasmon at 19.12 eV.", "Up to 8 eV, the mean ε₂ of the transitions between bands has a local peak of 9.9 at 5.4 eV. For light polarised along c, the ε₂ of the transitions between bands is already over 1 at 0.3 eV, the lowest energy that is looked at, so no onset is given. A clear window, in which it stays under 1 just above the plasmon, is looked for only where the plasmon lies under 5 eV.", "At 633 nm, by axis, ε is −3.4 + 21i across c and 7.3 + 18i along c. Depending on the polarisation, it reflects 58% across c and 47% along c, a contrast of 11 points.", "The absorption of a small sphere of it in water has no strong, clear peak between 0.5 and 5 eV, but rises to 39 μm² per μm³ by 5 eV. The sphere's plasmon needs ε₁ near −3.5 and a small ε₂.", "From 1.13 eV to 2.46 eV, ε₁ is negative for one polarisation and positive for another, and that is the widest of several such stretches. But to count as hyperbolic it has to be larger in size than ε₂ in both, and no such range is 0.05 eV wide. Within that stretch it comes nearest at 2.29 eV, where ε is −3.4 + 17i across c and 3.8 + 19i along c."]}, "run_times": {"this_property": ["r²SCAN single point with independent-particle optics (21 atoms, 375 k-points, 292 bands, k·p interpolation between the k-points): 76 s on 16 vCPUs (AMD EPYC)."]}}